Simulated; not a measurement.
{"formula": "NiCoGeO4", "space_group": "Imma", "property": "Bader charges", "method": {"name": "r²SCAN+U (U = 2.4 eV on Ni and 2.3 eV on Co), with Bader's analysis of the density", "program": "our DFT code", "known_error": "In our tests on over 100 crystals, our DFT code's and VASP's mean charges of an element differed by 0.01 e in the median, and by about 0.3 e at most, in perchlorates, where our DFT code's match a calculation with all the electrons."}, "notes": ["A Bader charge is not an oxidation state: in a salt it's usually smaller, and in an alloy it also counts how the atoms share the space.", "Our own script averages the atoms' charges, and gives any maximum of the density on a bond between two like atoms of a non-metal or metalloid to those atoms.", "The remaining notes are on the crystal's structure and ground state.", "In our tests on oxides, the gap in r²SCAN with a U missed measured ones by 0.5 eV on average, and was about as often too wide as too narrow.", "r²SCAN+U can choose the wrong magnetic order, or give one to a crystal that really has none."], "structure": {"cell": {"a": 5.845, "b": 5.883, "c": 8.277}, "sites": [["Ni", "4a", 0, 0, 0], ["Co", "4c", 0.25, 0.25, 0.25], ["Ge", "4e", 0, 0.25, 0.6263], ["O", "8h", 0, 0.0034, 0.7503], ["O", "8i", 0.2505, 0.25, 0.9978]], "relaxed_in": "r²SCAN+U (U = 2.4 eV on Ni and 2.3 eV on Co)", "starting_structure": "a calculated one from the Alexandria database"}, "values": {"mean_charges_e": {"Ni": 1.35, "Co": 1.42, "Ge": 2.43, "O": -1.3}, "mean_basin_volumes_Å3": {"Ni": 8.4, "Co": 8.5, "Ge": 7.9, "O": 11.6}}, "ground_state": {"method": "r²SCAN+U", "program": "our DFT code", "energy_above_hull_meV_per_atom": 19, "magnetic_order": "antiferromagnetic"}, "notes_on_the_results": {"notes": ["The remaining notes are on the crystal's structure and ground state.", "The crystal lies 19 meV per atom above another structure of this formula, one built by analogy with a form of ZnNiGeO₄, in space group P4_122."]}, "run_times": {"this_property": ["Our DFT code, r²SCAN+U single point with Bader charges (28 atoms, 150 k-points, spin-polarised): 2.0 min on 16 vCPUs (AMD EPYC)."]}}